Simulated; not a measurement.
{"formula": "Sr2Au3Ga4Al", "space_group": "P-4m2", "property": "electric field gradients and quadrupole couplings", "method": {"name": "r²SCAN", "program": "dft", "known_error": "These runs use's own PAW data, which differ from the ground state's."}, "notes": ["The gradients are for atoms at rest. Vzz is the tensor's principal value of largest size. A coupling is the size of eQVzz/h, for the isotope's tabulated quadrupole moment Q (Stone, IAEA, INDC(NDS)-0833, 2021). A site's number counts its element's sites in the structure's order.", "Spin–orbit coupling is left out, which can move the gradients at and beside Au. In our tests it moved some heavy elements' by next to nothing, and Bi's in Bi₂Se₃ by over half."], "caution": "Some of these results are doubtful; see the notes after them.", "values": {"sites": {"Sr": {"Vzz_1e21_V_per_m2": 2.92, "asymmetry": 0.12, "isotope": "87Sr", "quadrupole_coupling_size_MHz": 21.5, "highest_NQR_line_MHz": 3.59}, "Au1": {"Vzz_1e21_V_per_m2": -3.08, "asymmetry": 0.0, "Vzz_axis": "along c", "isotope": "197Au", "quadrupole_coupling_size_MHz": 40.8, "highest_NQR_line_MHz": 20.4}, "Au2": {"Vzz_1e21_V_per_m2": -5.13, "asymmetry": 0.53, "Vzz_axis": "along c (towards a neighbouring Ga)", "isotope": "197Au", "quadrupole_coupling_size_MHz": 67.8, "highest_NQR_line_MHz": 35.4}, "Ga1": {"Vzz_1e21_V_per_m2": -3.04, "asymmetry": 0.0, "isotope": "69Ga", "quadrupole_coupling_size_MHz": 12.6, "highest_NQR_line_MHz": 6.29}, "Ga2": {"Vzz_1e21_V_per_m2": -2.49, "asymmetry": 0.0, "isotope": "69Ga", "quadrupole_coupling_size_MHz": 10.3, "highest_NQR_line_MHz": 5.14}, "Ga3": {"Vzz_1e21_V_per_m2": 1.8, "asymmetry": 0.83, "isotope": "69Ga", "quadrupole_coupling_size_MHz": 7.43, "highest_NQR_line_MHz": 4.11}, "Al": {"Vzz_1e21_V_per_m2": -1.76, "asymmetry": 0.0, "isotope": "27Al", "quadrupole_coupling_size_MHz": 6.25, "highest_NQR_line_MHz": 1.87}}}, "structure": {"cell": {"a": 4.375, "c": 11.037}, "sites": [["Sr", "2g", 0, 0.5, 0.2515], ["Au", "1a", 0, 0, 0], ["Au", "2g", 0, 0.5, 0.6304], ["Ga", "1c", 0.5, 0.5, 0.5], ["Ga", "1d", 0, 0, 0.5], ["Ga", "2g", 0, 0.5, 0.8645], ["Al", "1b", 0.5, 0.5, 0]], "relaxed_in": "r²SCAN", "starting_structure": "a calculated one from the Alexandria database"}, "ground_state": {"method": "r²SCAN", "program": "dft", "energy_above_hull_meV_per_atom": 29, "magnetic_order": "none"}, "notes_on_the_results": {"notes": ["At Au1, a coarser mesh of k-points changes the gradient by 19%.", "At Au2, a coarser mesh of k-points changes the gradient by 7%.", "By Löwdin's projections in the DFT code, Au1's d orbitals hold 9.58 electrons, and dxy + dx²−y² − (dxz + dyz)/2 − dz² is +0.01, with z along the axis of Vzz; Au2's d orbitals hold 9.55 electrons, and dxy + dx²−y² − (dxz + dyz)/2 − dz² is −0.01, with z along the axis of Vzz. These counts move charge from anions to cations, so they compare only between sites with like neighbours, and to about 0.03 electron. A positive imbalance makes Vzz more positive, but uneven p orbitals, which aren't counted, often outweigh it.", "The gradient at Au1 and Au2 is less sure than the known error says. Those of linear gold(I) were 11 to 38% too small, and those of square-planar gold(III) up to 1.9 mm/s off, most of all where the measured one is near zero.", "At Sr, Ga1, Ga2, Ga3 and Al, a coarser mesh of k-points may change the gradient by up to a quarter, or by 0.04 × 10²¹ V/m² where it is small.", "Where the asymmetry is near 1, Vzz's sign and axis say little."]}, "run_times": {"this_property": ["r²SCAN single point with electric field gradients (10 atoms, 1,960 k-points): 2.1 min on 4 vCPUs (Intel Xeon).", "r²SCAN single point with electric field gradients on a coarser k-mesh as a check (10 atoms, 864 k-points): 39 s on 4 vCPUs (Intel Xeon).", "r²SCAN single point (10 atoms, 384 k-points): 38 s on 4 vCPUs (AMD EPYC).", "Together these used 14 vCPU-minutes."]}}